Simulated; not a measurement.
{"material": "amorphous SiO₂/largely crystalline HfO₂ with an oxide layer of 75% Sm and 25% Ga", "family": "dipole layers between amorphous silica and largely crystalline hafnia", "design": {"dopant": "Sm", "codopant": "Ga", "share": 25}, "added_cations_1e14_per_cm2": {"Ga": 1.81, "Sm": 5.44}, "method": "Learned potentials made this structure. NEP89 quenched the two films, and PET-MAD relaxed them, and then, with every mass set to 25 u, melted the middle of the stack at 5000 K, held it at 3200 K for 4.5 ps, cooled it to 1400 K in 9 ps and then to 100 K, and relaxed it. r²SCAN in our DFT code at 500 eV (PAW, Γ point, dipole correction) then relaxed it for up to 12 steps, towards 0.12 eV/Å. Atoms tagged 0 stayed where the potentials put them, and those tagged 2 moved as one body. The undoped stacks' and crystalline oxides' values were calculated beforehand in our DFT code, with the same PAW files. A threshold shift is the vacuum step of a blank, which is the same stack with a layer of HfO₂, less this stack's. The learned potential is poor for open 4f shells, so it melted Y in place of Sm, and only the DFT relaxation tells the two apart. There Sm is trivalent, with its 4f electrons held in the core, so their levels are left out of the gap.", "check_against_measurements": "This method missed its check: for six elements, differences between mean shifts were 0.32 V off, where 0.25 was allowed and predicting no change gives 0.44. That supports a large change's direction, and not its size. The other quantities are unchecked. No measured shift was compared for Ga. No measured shift was compared for Sm.", "limits": "There is no silicon channel, gate metal or fixed charge, and the layer was put at the interface by hand. The potentials have no explicit long-range electrostatics. PET-MAD's energies favour large dipoles more than r²SCAN's do, so it probably exaggerates differences between layers. The slab's free faces can set its gap. The melt's height is fixed by an assumed volume for each oxide, which the added thickness mostly repeats.", "note": "This is one small glass. Its step scatters from glass to glass by 0.6 to 1.2 V, depending on the layer, so only the mean of many is a prediction. A state's shares are as our DFT code divides it among the atoms, and another division would give other shares.", "caution": "Some of these results are doubtful; see the notes after them.", "zero_of_the_shifts": "The blank only adds HfO₂ to HfO₂, which should shift nothing, yet its vacuum step lies 0.26 ± 0.05 V from that of the stack with no layer, for an unknown cause. So the zero of these shifts is unsure by about that much, and those from the blank were mostly more negative than the measured ones.", "threshold_shift_of_all_cells_V": {"mean": -0.354, "standard_error": 0.072, "cells": 126, "mean_from_the_stack_with_no_layer": -0.102}, "r2SCAN": {"vacuum_step_hafnia_less_silica_eV": -1.038, "slab_gap_eV": 4.164, "highest_filled_state_shares": {"O": 0.95, "Si": 0.03, "Hf": 0.01, "Sm": 0.01, "Ga": 0.0}, "lowest_empty_state_shares": {"O": 0.4, "Si": 0.0, "Hf": 0.59, "Sm": 0.01, "Ga": 0.0}, "threshold_shift_V": -0.803, "largest_force_left_eV_per_angstrom": 0.096, "dopants": {"Ga": {"effective_coordination_number": 3.92, "oxygen_bond_angstrom": 1.846, "share_of_its_oxygens_on_Si": 0.38, "share_of_its_oxygens_on_Hf": 0.75}, "Sm": {"effective_coordination_number": 5.07, "oxygen_bond_angstrom": 2.31, "share_of_its_oxygens_on_Si": 0.29, "share_of_its_oxygens_on_Hf": 0.62}}, "Si_O_Si_bridges": 43, "oxygens_on_one_Si": 10, "O_O_bonds": 0}, "structure_from_the_learned_potentials": {"cell_angstrom": [10.5, 10.5, 29.0], "elements": "O Si O Si O O Si Si O Si O Si O O O O Si O O O O Si Si O O O Si O O O O O Si O O O O Si O O O O Si O O Si Si Si O O O Si O O Si O O O O O O Si Si O O O O O Si Si Si Si O Hf O O Hf O O O Hf Hf O O O Hf O Hf O Hf O O Hf O O O O Hf O O O O O Hf Hf O O Hf Hf O O Hf Hf O Hf O O Hf O O O O O O O O Hf O Hf O Hf O O O O O O Hf O O O Hf Hf Hf O Sm Ga Sm Sm O O Ga O O O O O Sm O O O Sm O Sm", "tags": "00111000011111000101011110011001010101110110101111110011011000000000001111222222211212111121222212111111212122222222212111122221112212121111211111111111111111111111", "positions_angstrom": [[10.264, 2.8, 5.323], [2.263, 7.018, 6.868], [8.605, 4.538, 14.751], [7.785, 10.467, 11.822], [4.304, 10.128, 10.345], [3.798, 2.827, 8.112], [10.419, 5.594, 7.363], [8.931, 3.667, 5.832], [3.517, 6.931, 5.864], [3.074, 0.396, 11.13], [5.582, 1.834, 9.754], [4.215, 2.712, 9.705], [7.67, 5.681, 12.515], [2.872, 0.137, 15.584], [2.628, 7.058, 8.448], [5.298, 7.05, 7.688], [6.586, 6.3, 8.28], [8.578, 3.287, 12.37], [7.691, 7.498, 8.346], [8.821, 6.821, 10.572], [1.378, 5.684, 6.684], [9.423, 2.407, 11.317], [2.172, 1.113, 16.601], [8.991, 2.532, 9.759], [9.167, 0.865, 11.675], [4.754, 1.205, 6.171], [3.985, 2.627, 6.508], [7.1, 10.202, 10.349], [10.306, 5.239, 12.658], [5.816, 10.239, 8.142], [1.142, 0.468, 5.953], [0.629, 1.505, 16.187], [9.658, 3.0, 8.393], [3.406, 0.247, 12.724], [2.437, 2.69, 5.96], [1.23, 5.459, 10.343], [10.167, 6.987, 8.14], [7.274, 6.446, 11.083], [4.346, 4.082, 10.562], [2.78, 2.577, 16.921], [7.506, 3.908, 5.046], [1.514, 10.403, 10.877], [5.716, 0.2, 9.691], [3.308, 9.922, 7.263], [0.438, 3.039, 11.371], [5.055, 7.336, 6.101], [0.776, 9.41, 9.827], [9.079, 7.63, 9.18], [6.597, 5.684, 9.796], [6.635, 0.782, 12.593], [9.669, 9.063, 9.75], [3.863, 5.132, 11.73], [1.452, 8.335, 6.359], [1.031, 9.946, 8.36], [2.214, 6.719, 9.98], [3.07, 1.897, 10.526], [5.306, 8.948, 5.877], [3.521, 6.487, 10.868], [4.624, 5.455, 13.069], [5.923, 6.235, 5.236], [10.247, 4.506, 8.545], [1.723, 9.815, 6.938], [6.281, 4.722, 5.807], [6.855, 5.044, 7.296], [4.933, 3.802, 5.879], [8.547, 2.899, 7.215], [9.44, 5.187, 6.142], [0.447, 2.175, 7.808], [0.943, 2.064, 6.238], [4.836, 10.209, 6.836], [0.941, 4.554, 11.667], [8.802, 4.681, 13.164], [0.483, 5.493, 20.213], [6.877, 1.206, 16.247], [0.604, 6.319, 23.891], [0.599, 8.761, 23.953], [9.353, 2.373, 23.53], [2.349, 6.368, 21.932], [4.099, 6.318, 23.889], [2.35, 1.121, 21.948], [2.35, 7.614, 23.521], [2.452, 6.221, 19.722], [4.959, 8.982, 13.927], [9.35, 9.093, 22.139], [6.385, 0.429, 18.04], [5.852, 2.373, 23.53], [1.609, 7.834, 19.007], [5.988, 1.278, 19.843], [4.208, 5.292, 16.197], [2.85, 9.119, 14.299], [5.847, 6.372, 21.932], [2.372, 4.816, 18.371], [0.603, 4.956, 22.414], [2.35, 3.839, 22.133], [7.601, 8.761, 23.954], [0.601, 3.518, 23.949], [7.45, 10.31, 20.346], [9.35, 7.617, 23.523], [0.532, 2.474, 19.276], [2.119, 0.313, 18.082], [6.356, 7.596, 11.613], [7.614, 5.126, 20.302], [4.246, 2.362, 19.424], [9.155, 6.243, 19.693], [4.101, 10.208, 22.43], [8.501, 0.409, 15.516], [9.353, 6.369, 21.936], [2.584, 1.236, 19.855], [7.602, 10.209, 22.433], [5.852, 3.844, 22.135], [7.602, 1.076, 23.907], [2.351, 2.371, 23.531], [0.601, 10.208, 22.431], [9.354, 3.839, 22.131], [7.604, 4.955, 22.412], [0.604, 1.074, 23.907], [4.099, 8.759, 23.951], [9.426, 1.464, 19.867], [4.102, 1.073, 23.906], [9.176, 7.425, 14.477], [4.202, 5.141, 20.333], [9.28, 0.077, 18.424], [4.078, 0.009, 20.333], [5.852, 9.097, 22.143], [7.604, 3.518, 23.945], [5.851, 1.125, 21.948], [5.85, 7.615, 23.521], [6.556, 6.414, 15.526], [0.566, 9.38, 18.499], [6.693, 3.133, 16.707], [4.1, 4.955, 22.414], [2.35, 9.094, 22.14], [7.658, 2.365, 19.712], [9.352, 1.12, 21.95], [9.139, 5.35, 17.656], [7.599, 6.321, 23.885], [1.045, 5.346, 15.837], [4.99, 7.099, 16.815], [3.436, 7.759, 15.708], [5.406, 1.13, 15.067], [4.1, 3.516, 23.947], [7.485, 4.924, 16.442], [7.684, 9.181, 18.614], [5.873, 6.29, 19.826], [9.462, 7.939, 18.472], [0.827, 3.757, 17.34], [5.187, 0.26, 13.508], [6.861, 7.718, 13.714], [10.221, 6.993, 16.253], [2.391, 4.559, 12.415], [0.717, 9.834, 13.941], [10.268, 0.012, 15.368], [1.899, 7.508, 13.525], [7.412, 7.618, 19.866], [4.303, 7.152, 18.777], [1.334, 8.002, 10.455], [0.382, 9.123, 16.518], [10.345, 8.16, 12.865], [6.152, 5.454, 18.002], [6.506, 8.4, 17.264], [0.689, 10.489, 20.306], [2.867, 5.775, 14.58], [8.304, 9.161, 12.609], [4.327, 3.932, 17.813]]}, "structure_after_r2SCAN": {"cell_angstrom": [10.5, 10.5, 29.0], "elements": "O Si O Si O O Si Si O Si O Si O O O O Si O O O O Si Si O O O Si O O O O O Si O O O O Si O O O O Si O O Si Si Si O O O Si O O Si O O O O O O Si Si O O O O O Si Si Si Si O Hf O O Hf O O O Hf Hf O O O Hf O Hf O Hf O O Hf O O O O Hf O O O O O Hf Hf O O Hf Hf O O Hf Hf O Hf O O Hf O O O O O O O O Hf O Hf O Hf O O O O O O Hf O O O Hf Hf Hf O Sm Ga Sm Sm O O Ga O O O O O Sm O O O Sm O Sm", "tags": "00111000011111000101011110011001010101110110101111110011011000000000001111222222211212111121222212111111212122222222212111122221112212121111211111111111111111111111", "positions_angstrom": [[10.264, 2.8, 5.323], [2.263, 7.018, 6.868], [8.634, 4.525, 14.762], [7.706, 10.508, 11.834], [4.258, 10.152, 10.334], [3.798, 2.827, 8.112], [10.419, 5.594, 7.363], [8.931, 3.667, 5.832], [3.517, 6.931, 5.864], [3.038, 0.443, 11.118], [5.578, 1.829, 9.75], [4.225, 2.716, 9.691], [7.691, 5.591, 12.46], [2.834, 0.039, 15.581], [2.628, 7.058, 8.448], [5.298, 7.05, 7.688], [6.586, 6.3, 8.28], [8.616, 3.232, 12.412], [7.691, 7.498, 8.346], [8.849, 6.797, 10.563], [1.378, 5.684, 6.684], [9.428, 2.38, 11.314], [2.111, 0.977, 16.614], [8.984, 2.543, 9.761], [9.132, 0.841, 11.651], [4.754, 1.205, 6.171], [3.985, 2.627, 6.508], [7.058, 10.188, 10.356], [10.342, 5.186, 12.66], [5.816, 10.239, 8.142], [1.142, 0.468, 5.953], [0.574, 1.389, 16.192], [9.658, 3.0, 8.393], [3.334, 0.323, 12.71], [2.437, 2.69, 5.96], [1.218, 5.469, 10.337], [10.167, 6.987, 8.14], [7.303, 6.369, 11.048], [4.386, 4.1, 10.506], [2.729, 2.42, 16.967], [7.506, 3.908, 5.046], [1.488, 10.426, 10.863], [5.686, 0.197, 9.691], [3.308, 9.922, 7.263], [0.448, 3.009, 11.339], [5.055, 7.336, 6.101], [0.774, 9.416, 9.823], [9.079, 7.626, 9.177], [6.656, 5.606, 9.754], [6.551, 0.876, 12.545], [9.671, 9.049, 9.77], [3.902, 5.124, 11.686], [1.452, 8.335, 6.359], [1.031, 9.946, 8.36], [2.215, 6.718, 9.977], [3.05, 1.935, 10.499], [5.306, 8.948, 5.877], [3.522, 6.487, 10.856], [4.679, 5.449, 13.015], [5.923, 6.235, 5.236], [10.247, 4.506, 8.545], [1.723, 9.815, 6.938], [6.281, 4.722, 5.807], [6.855, 5.044, 7.296], [4.933, 3.802, 5.879], [8.547, 2.899, 7.215], [9.44, 5.187, 6.142], [0.447, 2.175, 7.808], [0.943, 2.064, 6.238], [4.836, 10.209, 6.836], [0.96, 4.519, 11.638], [8.831, 4.648, 13.169], [0.42, 5.336, 20.195], [6.823, 1.061, 16.258], [0.541, 6.124, 23.883], [0.535, 8.566, 23.945], [9.29, 2.178, 23.522], [2.286, 6.173, 21.924], [4.036, 6.123, 23.881], [2.287, 0.926, 21.94], [2.286, 7.419, 23.513], [2.385, 6.074, 19.707], [4.853, 9.013, 13.788], [9.287, 8.898, 22.131], [6.313, 0.268, 18.042], [5.789, 2.178, 23.522], [1.548, 7.647, 18.905], [5.931, 1.09, 19.848], [4.18, 5.202, 16.219], [2.808, 9.067, 14.259], [5.784, 6.177, 21.924], [2.3, 4.689, 18.366], [0.54, 4.76, 22.406], [2.287, 3.644, 22.125], [7.538, 8.566, 23.946], [0.538, 3.322, 23.941], [7.413, 10.141, 20.341], [9.287, 7.422, 23.515], [0.475, 2.257, 19.364], [2.046, 0.144, 18.068], [6.353, 7.516, 11.51], [7.555, 4.97, 20.298], [4.173, 2.153, 19.508], [9.091, 6.082, 19.68], [4.037, 10.012, 22.422], [8.448, 0.333, 15.475], [9.29, 6.174, 21.928], [2.523, 1.027, 19.862], [7.539, 10.014, 22.425], [5.789, 3.648, 22.127], [7.539, 0.88, 23.899], [2.288, 2.175, 23.523], [0.537, 10.012, 22.423], [9.291, 3.644, 22.123], [7.541, 4.76, 22.404], [0.541, 0.878, 23.899], [4.036, 8.564, 23.943], [9.348, 1.251, 19.875], [4.039, 0.878, 23.898], [9.075, 7.34, 14.324], [4.15, 4.968, 20.304], [9.213, -0.078, 18.383], [4.0, -0.224, 20.329], [5.789, 8.902, 22.135], [7.541, 3.323, 23.937], [5.788, 0.93, 21.94], [5.787, 7.42, 23.513], [6.519, 6.258, 15.539], [0.502, 9.21, 18.458], [6.681, 2.984, 16.707], [4.037, 4.76, 22.406], [2.286, 8.898, 22.132], [7.589, 2.183, 19.706], [9.288, 0.924, 21.942], [9.082, 5.173, 17.674], [7.536, 6.125, 23.877], [0.998, 5.223, 15.826], [4.955, 6.988, 16.82], [3.489, 7.704, 15.643], [5.363, 1.066, 15.072], [4.037, 3.321, 23.939], [7.432, 4.783, 16.454], [7.632, 9.024, 18.592], [5.824, 6.148, 19.834], [9.396, 7.788, 18.472], [0.667, 3.611, 17.354], [5.112, 0.307, 13.462], [6.73, 7.648, 13.689], [10.084, 6.866, 16.162], [2.435, 4.502, 12.336], [0.674, 9.821, 13.893], [10.213, -0.072, 15.33], [1.835, 7.469, 13.511], [7.342, 7.472, 19.85], [4.265, 7.01, 18.778], [1.35, 8.014, 10.436], [0.301, 9.022, 16.47], [10.267, 8.159, 12.707], [6.159, 5.349, 18.006], [6.503, 8.288, 17.18], [0.604, 10.252, 20.296], [2.821, 5.669, 14.551], [8.166, 9.207, 12.645], [4.31, 3.783, 17.88]]}, "notes_on_the_results": {"known_limit": "Where our DFT code holds a lanthanide's 4f shell in the core, it uses pslibrary's PAW files with an added f projector. That projector was set by agreement with VASP, so a repeat in VASP isn't wholly independent. "}, "run_times": ["melt and quench of 2 cells with the learned potential PET-MAD, 64 runs (164 atoms): 3,313 to 5,301 s each on 4 vCPUs (AMD EPYC, Intel Xeon).", "r²SCAN relaxation in our DFT code, 128 runs (164 atoms): 157 to 1,051 s each on 16 vCPUs (AMD EPYC, Intel Xeon).", "HSE06 single point in our DFT code, 4 runs (164 atoms): 526 to 1,251 s each on 16 vCPUs (AMD EPYC, Intel Xeon)."]}